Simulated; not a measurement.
{"formula": "Cr3GaN", "space_group": "P-4m2", "property": "vacancy", "of": {"defect": "Ga vacancy", "charge": 0}, "method": {"name": "r²SCAN supercell, relaxed in a fixed cell", "program": "dft", "known_error": "In 25 pure metals the vacancy's energy was 0.3 eV from the measured one on average and up to 1.1 eV off; no alloy or metallic compound was checked, and of magnetic compounds only two oxides, whose O vacancies were 0.3 and 0.9 eV too high."}, "notes": ["It is in an antiferromagnetic supercell of 80 atoms that repeats every 11.2 Å.", "In the compound the chemical potential of Ga is at most its element's, and wherever it is lower, the vacancy costs less by as much.", "The remaining notes are on the crystal's structure and ground state.", "A non-collinear magnetic order, of which none was calculated, may be lower.", "r²SCAN can give a metal moments that are too large, or that the real one lacks, and can choose the wrong order."], "caution": "Some of these results are doubtful; see the notes after them.", "structure": {"cell": {"a": 3.977, "c": 3.963}, "sites": [["Cr", "1a", 0, 0, 0], ["Cr", "2g", 0, 0.5, 0.4449], ["Ga", "1b", 0.5, 0.5, 0], ["N", "1d", 0, 0, 0.5]], "relaxed_in": "r²SCAN", "starting_structure": "a calculated one from the Materials Project"}, "values": {"formation_energy_with_its_atom_put_in_its_element_eV": 1.72, "the_same_with_no_atom_moved_eV": 1.83, "element_as": "α-Ga (space group Cmce)", "change_of_net_moment_muB": 0.0}, "ground_state": {"method": "r²SCAN", "program": "dft", "energy_above_hull_meV_per_atom": 45, "magnetic_order": "antiferromagnetic"}, "notes_on_the_results": {"notes": ["Relaxing moves the nearest atoms: 12 Cr by between 0.06 Å inwards and 0.08 Å outwards.", "A learned potential (PET-OMat) finds the crystal itself ready to distort, which may be its own error, so DFT started from the undistorted crystal. Other minima weren't looked for, and one may be lower.", "The remaining notes are on the crystal's structure and ground state.", "The crystal's relaxation began in space group Pm-3m with 5 atoms in the primitive cell, and didn't keep that symmetry."]}, "run_times": {"this_property": ["The learned potential PET-OMat, relaxations of a supercell with a vacancy (79 atoms, 1 defect position): 52 s on 16 vCPUs (AMD EPYC).", "r²SCAN relaxation in a fixed cell, 2 runs (16 k-points, spin-polarised): 66 s (80 atoms, 5 steps) and 75 s (79 atoms, 6 steps) on 16 vCPUs (Intel Xeon).", "r²SCAN single point, 2 runs (10 atoms, spin-polarised): 13 s (128 k-points) and 36 s (1,000 k-points) on 4 vCPUs (Intel Xeon 6975P-C).", "r²SCAN single point, 2 runs (79 atoms, spin-polarised): 72 s (16 k-points) and 6.2 min (5×5×5 k-mesh) on 16 vCPUs (Intel Xeon).", "Together these used 2.9 vCPU-hours.", "Its runs, timed or not, include those on the perfect crystal, but not any shared ones behind its element's energy."]}}